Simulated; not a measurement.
{"formula": "KZn2(BO3)Cl2", "space_group": "R32", "property": "point defect", "of": {"defect": "S on Cl's site"}, "method": {"name": "r²SCAN supercell at one k-point, searched from several starting structures in PBEsol, corrected for its size, and set against HSE06's band edges", "program": "VASP 6.6.1, with our DFT code for the band edges and the permittivity, and pydefect 0.10.1 for the correction", "known_error": "Twenty-four acceptors' levels were 0.26 eV from measured ones on average, and mostly too deep; formation energies were 0.5 eV off for Schottky and Frenkel pairs, nearly all in halides, and a like calculation of neutral oxygen vacancies was 0.8 eV off."}, "notes": ["The remaining notes are on the crystal's structure and ground state.", "The gap in r²SCAN is typically 20 to 30% too narrow, by our tests."], "caution": "Some of these results are doubtful; see the notes after them.", "structure": {"cell": {"a": 4.948, "c": 26.383}, "sites": [["K", "3a", 0, 0, 0], ["Zn", "6c", 0, 0, 0.1944], ["B", "3b", 0, 0, 0.5], ["O", "9e", 0.2774, 0, 0.5], ["Cl", "6c", 0, 0, 0.2798]], "relaxed_in": "r²SCAN", "starting_structure": "a calculated one from the Materials Project"}, "values": {"host_band_gap_eV": 5.59, "stable_charges": [2, 1, 0, -1], "transition_levels": [{"charges": "+2/+1", "above_valence_band_eV": 0.47, "below_conduction_band_eV": 5.12}, {"charges": "+1/0", "above_valence_band_eV": 1.38, "below_conduction_band_eV": 4.21}, {"charges": "0/-1", "above_valence_band_eV": 2.94, "below_conduction_band_eV": 2.65}], "formation_energy_with_fermi_level_at_valence_band_top_eV": {"+3": 0.25, "+2": 0.2, "+1": 0.67, "0": 2.05, "-1": 4.98}, "formation_energy_with_fermi_level_in_mid_gap_eV": 2.05, "growth_for_these_energies": {"favours_the_defect": "most", "chemical_potentials_from_elements_at_0_K_eV": {"S": -0.69, "Cl": -1.65}, "in_equilibrium_with": ["solid ZnO from the Materials Project", "solid KCl from the Materials Project", "solid ZnS from the Materials Project", "solid K₂SO₄ from the Materials Project", "solid Zn₄B₆O₁₂S"]}, "unpaired_electrons": {"+2": 1, "+1": 0, "0": 1, "-1": 0}, "capture_of_a_carrier": {"charge_before": -1, "captures": "hole", "zero_phonon_line_eV": 2.94, "relaxation_energy_eV": 0.83, "mean_phonon_energy_meV": 44, "huang_rhys_factor": 19.0, "classical_barrier_to_nonradiative_capture_eV": 1.34, "emission_peak_if_radiative_eV": 2.11, "emission_width_at_300_K_eV": 0.54}}, "ground_state": {"method": "r²SCAN", "program": "our DFT code", "energy_above_hull_meV_per_atom": 0, "magnetic_order": "none"}, "notes_on_the_results": {"notes": ["Charges from +3 to −1 were calculated, in a supercell of 54 atoms whose images lie 9.9 Å apart. There, at one mean-value k-point, away from Γ, VASP relaxed about 32 defect structures with PBEsol, and then, with r²SCAN, the best at each charge that the defect held. A relaxation stops, often at its first step in the second functional, once it is predicted to gain under 4 meV more in the first or 8 meV in the second, and that gain is counted. One that runs out of steps may have up to 50 meV left. The size correction (after Kumagai and Oba) uses a static permittivity of 4.6 to 5.6 by axis.", "Aligned by the mean electrostatic potential, HSE06's valence-band top lies 0.91 eV below r²SCAN's, and its conduction-band bottom 0.34 eV above r²SCAN's, whose gap is 4.34 eV with the supercell's settings. Unless it is said below, a deep level stays put while those edges move, so its depth changes by that edge's shift.", "At a charge of −1, it has 1 Zn at 2.17 Å and 3 K at 3.04 Å, where Cl had 1 Zn at 2.25 Å and 3 K at 3.19 Å. At a charge of 0, with one unpaired electron and 90% of the atoms' spin on one S, it has 1 Zn at 2.23 Å and 3 K at 3.22 to 3.37 Å, where Cl had 1 Zn at 2.25 Å and 3 K at 3.19 Å. At a charge of +1, it has 1 Cl at 2.07 Å, 1 Zn at 2.27 Å and 2 K at 3.24 Å, where Cl had 1 Zn at 2.25 Å and 3 K at 3.19 Å (of which 1 K is now 3.85 Å away), and lies 0.3 Å off the site, and one Cl atom has moved 2.5 Å towards the defect's site. At a charge of +2, with one unpaired electron and 64% of the atoms' spin on one S, it has 1 O at 1.63 Å and 1 Zn at 2.39 Å, where Cl had 1 Zn at 2.25 Å and 3 K at 3.19 Å (of which 3 K are now 3.45 to 5.57 Å away), and lies 2.3 Å off the site, and one O atom has moved 0.9 Å towards the defect's site.", "At a charge of +3 it or the atoms near it can rearrange, but the best such structure that was found misses being stable by 0.04 eV where it comes nearest: it has 1 O at 1.67 Å and 1 Cl at 2.03 Å, where Cl had 1 Zn at 2.25 Å and 3 K at 3.19 Å (of which 3 K are now 4.01 to 6.18 Å away and 1 Zn is now 3.19 Å away), and lies 3.0 Å off the site, and one K atom has moved 1.3 Å away from the defect's site.", "At a charge of −1 the defect can capture a hole from the valence-band top, which frees 2.94 eV. The atoms then move, and give 0.83 eV to phonons, so the emission peaks at 2.11 eV. Of that relaxation, 0.42 eV is the correction for the cell's size, mostly for the ions' polarisation beyond it. The motion and its forces are only those within the cell. By the forces that set off that motion, the phonons' mean energy is 44 meV, and so the Huang–Rhys factor is 19. That makes the band 0.45 eV wide at half its height in the cold, and 0.54 eV at 300 K. The two states' parabolas cross 1.3 eV up, which is the classical barrier to capture without light. Any error in HSE06's gap passes into these energies. Stiff modes rule the phonons' mean energy, so the Huang–Rhys factor is a lower bound. The hole is taken from its band's edge, though by this method it first traps itself in this crystal, by 0.42 eV, which would lower the zero-phonon line by as much. In our tests in GaN, this method's emission peaks were 0.15 to 0.9 eV too low.", "At a charge of +1 at least one starting structure didn't settle, or rearranged the whole cell, and is left out.", "Where this defect's charge is +3, +2 or +1, an atom has left its site, or a carrier lies some way off, so the defect has no clear centre. The size correction's point charge is then put at whichever of several places, among the defect's parts, makes the correction largest. One point charge describes so extended a defect only roughly, so those energies and their levels are less sure.", "Cl₂ and O₂ are taken as no richer than at 1000 K and 1 bar, and all else is at 0 K. With the Fermi level less than 0.61 eV below the conduction-band bottom its energy is below zero, so it would form until it had pushed the Fermi level back.", "The size correction reaches 3.0 eV, so the energy at a charge of +3 is less sure. The level (+2/+1) lies inside r²SCAN's own valence band, and would leave the gap if it moved with that edge to HSE06's. By this method, the last hole at a charge of +2 is bound hardly more deeply, if at all, than one that traps itself in the perfect crystal, which gains 0.42 eV with its self-interaction avoided. So it may belong or pass to the host, and that charge may not be stable. At a charge of +2 it has moved so far that it is really an interstitial beside a vacancy. Only the nearest neighbours are listed, so longer bonds may be left out. HSE06 often makes so wide a gap too narrow, by a few tenths of an eV or, in the widest, by over 2 eV, so levels may lie further from one edge or both than is given, and one just inside the true gap may be missed. The edges' error also passes into the formation energies of charged states, and of those with a shallow or localised carrier.", "At positive charges the search also started with this S bonded to a neighbouring atom. Where that left a charge with several likely forms, r²SCAN relaxed each, and chose among them. A lower form that none of the starts leads to isn't ruled out."]}, "run_times": {"this_property": ["Our DFT code, r²SCAN single point (9 atoms, 50 k-points): 5 s on 4 vCPUs (AMD EPYC).", "Our DFT code, HSE06 single point with band energies (9 atoms, 32 k-points, bands at 1 k-point): 23 s on 16 vCPUs (AMD EPYC).", "Our DFT code, r²SCAN single point with band energies (9 atoms, 108 k-points, bands at 4 k-points): 5 s on 4 vCPUs (AMD EPYC).", "Our DFT code, r²SCAN DFPT Γ-point phonons, permittivity and Born charges with their ground state (9 atoms, 50 k-points, further k-points of its own for the field's response): 16 s on 16 vCPUs (AMD EPYC).", "pydefect, finite-size charge corrections, 33 runs: 2 to 5 s each on 4 vCPUs, summing to 1.8 min.", "Its runs, timed or not, include those on the perfect crystal, and any on an element, but not those behind its hull of competing phases."]}}